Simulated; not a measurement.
{"formula": "Cu3GeO4", "space_group": "Pmn2_1", "property": "lattice thermal conductivity", "of": {"temperature_K": 300}, "method": {"name": "the phonons' Boltzmann equation with three-phonon, four-phonon and isotope scattering but none by electrons or spins, and wave-like tunnelling between branches, on forces from r²SCAN", "program": "The DFT code, phono3py 4.13 and FourPhonon 1.3, with our own scripts for the force constants", "known_error": "In our tests near 300 K, some in PBEsol, crystals that were too anharmonic for this method or had imaginary modes came out at 0.3 to 4 times the measured value."}, "notes": ["The crystal is taken as perfectly ordered, and any mixing of its elements on one kind of site, as in a solid solution, would usually lower the conductivity, and greatly if their masses differ widely.", "An element's sites are numbered in the order in which the structure lists them.", "The supercells' electrons are smeared by 0.2 eV, which weakens any anomaly that comes from the Fermi surface.", "Wavevectors q are in the reciprocal axes of the conventional cell.", "The remaining notes are on the crystal's structure and ground state.", "r²SCAN binds monovalent Cu in oxides too weakly against divalent Cu and the metal, by about 0.1 eV for each Cu atom in our test against measurement. So it makes Cu₂O unstable against CuO and Cu, though the real one is stable.", "Without a U, r²SCAN can turn an insulating oxide or halide with moments into a metal.", "r²SCAN can give a metal moments that are too large, or that the real one lacks, and can choose the wrong order."], "caution": "Some of these results are doubtful; see the notes after them.", "structure": {"cell": {"a": 6.423, "b": 5.471, "c": 5.244}, "sites": [["Cu", "2a", 0, 0.2342, 0], ["Cu", "4b", 0.2159, 0.6329, 0.0065], ["Ge", "2a", 0, 0.8781, 0.4553], ["O", "2a", 0, 0.1817, 0.5607], ["O", "2a", 0, 0.8695, 0.113], ["O", "4b", 0.2136, 0.709, 0.5709]], "relaxed_in": "r²SCAN", "starting_structure": "a calculated one from the Alexandria database"}, "values": {"conductivity_W_per_m_K": null}, "ground_state": {"method": "r²SCAN", "program": "dft", "energy_above_hull_meV_per_atom": 117, "magnetic_order": "ferromagnetic", "kind_of_order_is_decided_in_this_method": false}, "notes_on_the_results": {"notes": ["The conductivity isn't settled, since at 300 K the calculated widths of its phonons are on average 8.1% of their frequencies, and we trust this perturbation theory only up to 8%. The fitted force constants give no imaginary phonon.", "The solution itself came to 1.20 W/(m K), as a mean over directions. That and the figures below may be far off, and count as no values. In our tests, crystals that were too anharmonic mostly came out at 0.4 to 0.9 times their measured conductivities, but CuI at 4 times. The force constants were fitted to the forces in 86 randomly displaced supercells, without the long-range forces of Born charges, which need a gap.", "By direction, the solution came to 1.73 W/(m K) along a, 1.24 along b and 0.63 along c.", "The forces are those of the ferromagnetic state that was calculated, at 0 K. Heat that the spins carry is left out, and so is their scattering of phonons. That scattering would lower the lattice's part, above all where the spins are disordered. In r²SCAN the crystal has no gap, or one of under 0.1 eV. Heat that electrons carry, which is most of a good metal's, is left out, and so is their scattering of phonons. In our test, InAs, InSb and black phosphorus, whose calculated gaps are under 0.1 eV, came within 13% of their measured conductivities. Cu, TiC and θ-TaN came within 15% of the lattice's part in published calculations that have that scattering, but W was 4 times as high. Al was about 2 to 3.5 times as high as published even without it. TiN, HfN, TaC and NbC, which were checked for their high values, were 4 to 9 times as high as published lattice parts.", "The heat capacity is 2.92 MJ/(m³ K). In displacements as large as classical thermal motion's, the cubic forces are 23% of the harmonic ones. The strongest bonds set that figure, which says little of a loosely held atom. Over all the modes, most of which carry little heat, the phonons' widths are on average 8.1% of their frequencies. Four-phonon collisions make 19% of the scattering of those that carry the heat.", "Half of the heat is carried by phonons below 50 cm⁻¹, and nine tenths below 149, in a spectrum that reaches 761 and whose widest gap runs from 482 to 618. Half is carried by free paths of over 4.6 nm, in modes that hold 1.0% of the heat capacity. Half is carried by phonons that are faster than 2.3 km/s, and half by those that live longer than 1.9 ps. These medians follow whichever modes still carry the heat, so more scattering can raise them. Those figures are of the mean over directions. In the worst one, half of the heat is carried by modes that hold 0.41% of the heat capacity, and the carriers' velocities have a median component that way of 1.7 km/s, and their lifetimes a median of 1.9 ps. In the best, those are 0.88%, 1.7 km/s and 1.5 ps.", "By frequency, in steps of 25 cm⁻¹ from zero, the shares of the heat are 8, 39, 22, 7, 8, 7, 3, 1 and 0%, with 5% above 225. By branch, counted from the lowest at each wavevector, the first 6 carry 22, 28, 16, 2, 2 and 1%, and the other 42 together 29%.", "These are the 8 modes with the largest shares of the heat on this mesh of 441 wavevectors, each with its number of equivalent wavevectors, its frequency, speed and lifetime, and their joint share: branch 2 at q = (1/7, 1/7, 1/9), ×8, 36 cm⁻¹, 2.8 km/s, 8.8 ps, 4.9%; branch 2 at q = (1/7, 1/7, 0), ×4, 35 cm⁻¹, 2.9 km/s, 14 ps, 4.9%; branch 3 at q = (1/7, 0, 0), ×2, 47 cm⁻¹, 5.7 km/s, 5.5 ps, 4.0%; branch 3 at q = (0, 1/7, 0), ×2, 51 cm⁻¹, 5.6 km/s, 4.6 ps, 3.9%; branch 3 at q = (1/7, 0, 1/9), ×4, 50 cm⁻¹, 5.2 km/s, 2.7 ps, 2.8%; branch 2 at q = (1/7, 0, 0), ×2, 22 cm⁻¹, 3.0 km/s, 9.6 ps, 1.9%; branch 1 at q = (1/7, 0, 1/9), ×4, 23 cm⁻¹, 2.8 km/s, 6.0 ps, 1.8%; branch 2 at q = (0, 1/7, 1/9), ×4, 28 cm⁻¹, 2.6 km/s, 5.5 ps, 1.6%. The modes nearest Γ also stand for the longer waves that the mesh misses, so their shares, and those of the lowest frequencies, depend on the mesh. The four-phonon rates are sampled at random, so the lifetime and share of a mode that is scattered mostly that way can be far off.", "It would be 18% higher without four-phonon scattering, the same with one isotope of each element, and the same by relaxation times, which treat every collision as resisting the flow. Tunnelling between modes gives 34% of it, or 0.41 W/(m K), which is left out of the shares of the heat above. Our own correction for the longest sound waves, which phono3py's mesh samples poorly, gives 9% of the conductivity. In grains of 100 nm, whose walls scatter every phonon, it is 1.12 W/(m K), or 93% as much. That includes 0.41 W/(m K) of tunnelling, which was calculated again with the walls' scattering added to the modes' widths. Of the heat in those grains, tunnelling aside, half is carried below 51 cm⁻¹ and nine tenths below 150, and the lowest three branches carry 62%. With tunnelling, the conductivity within such a grain is 1.62 W/(m K) along a, 1.14 along b and 0.59 along c. Tunnelling isn't calculated again for the mean values without four-phonon scattering and with one isotope of each element, but is held at 0.41 W/(m K).", "By the fitted force constants, the lowest optical mode at Γ is 62 cm⁻¹, with 80% of its kinetic energy on Cu (66% on Cu2 and 14% on Cu1) and 12% on O; and the lowest mode of the waves that double the cell, at q = (0, 1/2, 0), is 22 cm⁻¹, moving the atoms mostly along c, with 53% of its kinetic energy on Cu (35% on Cu2 and 18% on Cu1), 26% on Ge and 21% on O. Under 40 cm⁻¹ the fit can be off by tens of cm⁻¹, and can hide a weak instability. A mode can be low because its atoms are heavy, so these shares needn't show which atom is held most loosely.", "At 300 K its phonons are strongly damped. Heat then also shifts their frequencies, which is left out, and can change the value by a third or more.", "A separate calculation of its harmonic spectrum, by frozen waves, found no imaginary mode at its own wavevectors.", "The remaining notes are on the crystal's structure and ground state.", "The magnetic order is undecided, since the lowest states are too close to rank with confidence."]}, "run_times": {"this_property": ["Drawing of randomly displaced supercells: 3 s on 4 vCPUs (AMD EPYC).", "r²SCAN single point, 90 runs (spin-polarised): from 41 s (48 atoms, 30 k-points) to 3.5 min (80 atoms, 48 k-points) on 16 vCPUs (AMD EPYC), summing to 2.2 h.", "phono3py and FourPhonon, phonon Boltzmann transport with three-phonon scattering and randomly sampled four-phonon processes, after a fit of force constants to given forces (16 atoms, 441 three-phonon q-points): 4.0 min on 16 vCPUs (AMD EPYC).", "Together these used 37 vCPU-hours."]}}